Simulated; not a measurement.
{"formula": "Gd2US5", "space_group": "Pnma", "property": "electric field gradients and quadrupole couplings", "method": {"name": "r²SCAN", "program": "dft", "known_error": "In our tests on 74 crystals, none a known magnet or with a U, 83 quadrupole couplings lay typically 10% from the measured ones, but small ones can be far off, and in four salts with nearly degenerate d orbitals Fe's Mössbauer splittings were mostly 1.6 to 3 times too large."}, "notes": ["The gradients are for atoms at rest. Vzz is the tensor's principal value of largest size. A coupling is the size of eQVzz/h, for the isotope's tabulated quadrupole moment Q (Stone, IAEA, INDC(NDS)-0833, 2021). A site's number counts its element's sites in the structure's order.", "Spin–orbit coupling is left out, which can move the gradients at and beside Gd and U. In our tests it moved some heavy elements' by next to nothing, and Bi's in Bi₂Se₃ by over half.", "The gradient at Gd is less sure than the known error says: in our tests on three metals, Gd's was 0.4 to 1.6 times the measured one.", "The gradients are those of the magnetic state, whose order, uneven filling of the orbitals or slight distortion can give a site a gradient or an asymmetry that the structure's symmetry forbids. Where it makes a site's atoms differ, the largest is given. An NQR line leaves out the hyperfine field of that order, which would split it.", "The remaining notes are on the crystal's structure and ground state.", "A partly filled 5f shell has several states in r²SCAN, and a calculation can end in one that is up to 0.1 eV per atom above the lowest, with another gap and another ranking of the magnetic orders.", "The ground state's moments on uranium are the spins alone, without the orbital moments that spin–orbit coupling brings. The real moments on uranium, and their order, may be quite different, or they may vanish.", "r²SCAN puts the filled 5f levels of uranium too high and the empty ones too low, so the real gap may be much wider than r²SCAN's.", "With spin–orbit coupling a gap in r²SCAN is usually too narrow, so it needn't be nearer the real one than the gap without.", "r²SCAN can choose the wrong magnetic order, or give one to a crystal that really has none."], "caution": "The crystal's structure or ground state is in some doubt; see the notes after the results.", "values": {"sites": {"Gd": {"Vzz_1e21_V_per_m2": 8.12, "asymmetry": 0.77, "isotope": "155Gd", "quadrupole_coupling_size_MHz": 249, "highest_NQR_line_MHz": 136}, "U": {"Vzz_1e21_V_per_m2": null}, "S1": {"Vzz_1e21_V_per_m2": 2.43, "asymmetry": 0.64, "Vzz_axis": "along b", "isotope": "33S", "quadrupole_coupling_size_MHz": 4.08, "highest_NQR_line_MHz": 2.18}, "S2": {"Vzz_1e21_V_per_m2": -2.84, "asymmetry": 0.17, "Vzz_axis": "at 23° to its shortest bond (to U)", "isotope": "33S", "quadrupole_coupling_size_MHz": 4.77, "highest_NQR_line_MHz": 2.4}, "S3": {"Vzz_1e21_V_per_m2": -3.26, "asymmetry": 0.44, "Vzz_axis": "towards a neighbouring U", "isotope": "33S", "quadrupole_coupling_size_MHz": 5.46, "highest_NQR_line_MHz": 2.82}, "S4": {"Vzz_1e21_V_per_m2": -2.82, "asymmetry": 0.21, "Vzz_axis": "at 13° to its shortest bond (to U)", "isotope": "33S", "quadrupole_coupling_size_MHz": 4.74, "highest_NQR_line_MHz": 2.39}}}, "structure": {"cell": {"a": 11.763, "b": 8.013, "c": 7.449}, "sites": [["Gd", "8d", 0.1784, 0.0011, 0.0153], ["U", "4c", 0.489, 0.25, 0.0768], ["S", "4c", 0.2164, 0.25, 0.2973], ["S", "4c", 0.3149, 0.25, 0.8264], ["S", "4c", 0.4996, 0.25, 0.4604], ["S", "8d", 0.0998, 0.0436, 0.6601]], "relaxed_in": "r²SCAN", "starting_structure": "a calculated one from the Materials Project"}, "ground_state": {"method": "r²SCAN", "program": "dft", "energy_above_hull_meV_per_atom": 0, "magnetic_order": "ferrimagnetic", "kind_of_order_is_decided_in_this_method": false}, "notes_on_the_results": {"notes": ["In 10²¹ V/m², Vzz comes out as +16.0 (asymmetry 0.58) at U. That isn't given as a value, since the f shell may be partly filled, and this calculation can't be relied on for which of its orbitals are filled.", "By Löwdin's projections, S2's p orbital along the axis of Vzz holds 1.57 electrons, and the two across it 1.57 each on average; S3's p orbital along the axis of Vzz holds 1.60 electrons, and the two across it 1.56 each on average; S4's p orbital along the axis of Vzz holds 1.52 electrons, and the two across it 1.52 each on average. These counts move charge from anions to cations, so they compare only between sites with like neighbours, and to about 0.03 electron. In our tests an imbalance of under 0.2 electron followed the gradient poorly.", "The remaining notes are on the crystal's structure and ground state.", "The magnetic order is undecided, since the lowest states are too close to rank with confidence.", "The gap depends on the order: in r²SCAN and on the same k-points, another state, with opposed spins and no net moment, has a gap that is 0.13 eV wider."]}, "run_times": {"this_property": ["r²SCAN single point with electric field gradients (32 atoms, 64 k-points, spin-polarised): 5.2 min on 16 vCPUs (AMD EPYC).", "r²SCAN single point (32 atoms, 64 k-points, spin-polarised): 5.8 min on 16 vCPUs (AMD EPYC).", "Together these used 2.9 vCPU-hours."]}}